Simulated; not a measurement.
{"material": "amorphous Hf₆₀Al₄₀ oxynitride with 41% N", "nominal_atomic_percent": {"Al": 16.04, "Hf": 24.06, "N": 24.56, "O": 35.34}, "how_its_cells_were_made": "The learned potential PET-MAD-S 1.6 cooled 6 melts of about 99 atoms (starting temperature 3900 to 4300 K) at 85 to 280 K/ps, with its pressure corrected to DFT's, to 45% of their starting temperature, and then to 300 K in a few ps. VASP, in r²SCAN+rVV10 without spin, then relaxed each glass's atoms and volume at 0 K. Springs kept the hot anions from pairing. So fast a quench leaves more disorder than a real glass has, and the composition may really crystallise or unmix.", "cell": "Number 6 of 6. One cell's values scatter about the glass's.", "atoms_in_the_cell": {"Al": 16, "Hf": 24, "N": 24, "O": 36}, "structure": {"method": "A learned potential's quench, last relaxed in r²SCAN+rVV10 by our DFT code.", "cubic_cell_side_angstrom": 10.741, "positions_angstrom": {"Al": [[0.39, 4.1, 0.55], [9.39, 9.65, 10.17], [0.27, 9.52, 7.51], [10.36, 8.4, 1.95], [8.69, 5.84, 0.05], [6.39, 3.64, 6.3], [8.58, 3.06, 0.99], [3.55, 3.36, 1.94], [1.38, 0.37, 9.3], [4.54, 3.58, 8.09], [4.15, 0.52, 2.38], [2.31, 3.7, 9.59], [7.59, 3.04, 9.18], [5.21, 5.18, 4.21], [4.99, 2.04, 10.52], [1.04, 1.58, 5.49]], "Hf": [[2.72, 4.76, 6.18], [6.87, 0.23, 8.24], [8.18, 6.01, 7.29], [9.02, 9.05, 4.65], [7.94, 6.11, 3.89], [3.76, 6.76, 9.08], [0.31, 6.73, 9.52], [7.01, 0.13, 0.69], [0.22, 6.56, 4.84], [2.12, 6.23, 1.64], [6.51, 7.84, 9.88], [3.46, 9.75, 6.52], [6.62, 2.51, 3.41], [10.32, 2.97, 8.51], [5.27, 8.2, 3.0], [3.1, 8.89, 0.49], [5.46, 7.32, 6.05], [6.13, 5.17, 1.12], [0.18, 3.64, 3.66], [1.75, 9.58, 3.74], [6.26, 10.32, 5.05], [9.51, 0.85, 2.7], [8.9, 1.23, 5.88], [3.71, 2.15, 4.72]], "N": [[1.92, 3.18, 5.02], [4.5, 3.24, 6.29], [0.57, 4.55, 9.42], [6.54, 1.55, 9.79], [10.28, 3.03, 1.79], [4.63, 8.57, 9.92], [8.15, 0.09, 4.07], [7.32, 2.46, 5.3], [5.26, 0.9, 3.78], [7.59, 9.62, 9.62], [3.2, 4.86, 8.24], [5.99, 6.29, 2.99], [4.51, 8.93, 4.91], [10.6, 9.88, 3.11], [10.33, 1.82, 4.36], [2.2, 7.11, 10.35], [2.28, 4.23, 0.84], [7.66, 1.71, 1.83], [7.67, 4.31, 10.72], [9.48, 7.44, 3.3], [6.93, 8.26, 4.66], [4.66, 3.67, 3.45], [2.42, 0.34, 5.13], [6.67, 5.43, 5.64]], "O": [[2.97, 1.81, 2.53], [5.29, 5.97, 10.14], [3.83, 7.1, 1.87], [3.48, 9.64, 2.45], [9.07, 10.49, 0.92], [3.84, 2.6, 9.37], [2.05, 10.39, 10.69], [8.22, 1.7, 7.83], [1.4, 8.1, 2.02], [10.45, 10.42, 9.0], [9.61, 4.89, 4.42], [7.42, 6.87, 0.7], [4.01, 6.02, 5.22], [0.34, 7.86, 7.96], [10.17, 8.23, 0.13], [3.85, 7.83, 7.3], [6.27, 9.29, 1.72], [8.84, 4.22, 7.77], [7.72, 10.28, 6.52], [6.54, 7.22, 7.85], [5.16, 10.73, 6.97], [9.2, 2.48, 10.05], [4.85, 0.63, 0.8], [10.35, 5.75, 0.75], [9.16, 7.06, 5.92], [6.31, 3.81, 8.11], [10.21, 10.0, 6.04], [5.01, 3.42, 0.88], [0.96, 5.55, 6.34], [1.43, 8.17, 5.03], [7.52, 4.34, 2.68], [1.91, 10.24, 7.81], [0.02, 1.81, 6.91], [1.31, 5.52, 3.4], [8.87, 6.56, 9.17], [1.34, 2.12, 9.31]]}}, "density": {"method": "The volume that VASP's r²SCAN+rVV10 gave after the learned potential's quench.", "known_error": "It was 4% from the measured density (root mean square) in 45 oxide glasses and dense films.", "g_per_cm3": 7.54}, "thermal_conductivity": {"method": "Calculated by the harmonic theory of Allen and Feldman, in r²SCAN+rVV10 without spin, by our plane-wave PAW DFT code. That relaxed the cell's atoms again at its volume, to 0.003 eV/Å, and found its force constants by perturbation theory, at 500 eV and Γ. They were interpolated to 4×4×4 wavevectors, with the long-ranged forces of the Born charges. A mode's diffusivity sums its couplings to the others by the heat flux, and we gave that sum's delta function a Gaussian's standard deviation of 1.3 meV, which is four spacings of the lower half of the modes. The modes have Bose–Einstein statistics, and the structure is frozen at every temperature. Anharmonicity, the long free paths of sound waves, any electrons' heat and a film's interfaces are left out.", "known_error": "It usually reads low, and it failed its check on films. For about 55 bulk oxide glasses at room temperature, it gave a median 0.8 of the measured value, and 0.65 to 1.1 for eight in ten. About a quarter of those were measured as diffusivities, which we multiplied by our own heat capacities. For 19 oxide and nitride films the median was 0.8 too, but that range was 0.5 to 1.6, and it predicted the changes between one laboratory's films no better than assuming none. In–Zn and In–Ga–Zn oxides read 0.45 to 0.75, and no oxide of Hf or Zr could be checked. Other temperatures are nearly unchecked, and the cold values can be much lower still, as Si₃N₄'s was at 100 K.", "at_300_k_w_per_m_k": 0.745, "along_x_y_and_z_at_300_k_w_per_m_k": [0.783, 0.687, 0.764], "by_temperature_w_per_m_k": {"100 K": 0.343, "150 K": 0.481, "200 K": 0.593, "250 K": 0.679, "300 K": 0.745, "400 K": 0.83, "500 K": 0.879, "600 K": 0.91}}, "dielectric_response": {"method": "Perturbation theory in r²SCAN+rVV10 by our DFT code, on a shifted 2×2×2 mesh, with the ions' part from the harmonic modes at Γ. One soft mode can dominate that part in a cell.", "known_error": "These weren't themselves checked against measurements. In 356 oxide cells both constants were a median 2% above those of a method in VASP, whose static constant erred by about 25% against measured oxides. That one was 1.6 to 1.8 times too high for five of nine films with much La or Zr, and only 0.4 to 0.6 of the four highest measured constants, those of Nb₂O₅, SrTa₂O₆, LaLuO₃ and a bismuth borate.", "electronic_dielectric_constant": 4.74, "static_dielectric_constant": 16.4, "mean_born_charges_e": {"Al": 2.84, "Hf": 4.62, "N": -2.93, "O": -2.39}}, "notes_on_the_results": {"remarks": ["1 of the 6 melts showed Bragg peaks at first, and ended amorphous only when cooled again, faster."]}, "run_times": ["r²SCAN+rVV10 relaxation, perturbation theory with a field and Allen–Feldman sums in our DFT code (100 atoms): 659 s on 16 vCPUs (AMD EPYC)."]}